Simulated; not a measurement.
{"formula": "Sr3Ag4Ga2", "space_group": "C2/m", "property": "Bader charges", "method": {"name": "r²SCAN, with Bader's analysis of the density", "program": "our DFT code", "known_error": "In our tests on over 100 crystals, our DFT code's and VASP's mean charges of an element differed by 0.01 e in the median, and by about 0.3 e at most, in perchlorates, where our DFT code's match a calculation with all the electrons."}, "notes": ["Sites are numbered by element in the order of the structure's list, and are given only where an element's atoms differ by 0.05 e or more.", "A Bader charge is not an oxidation state: in a salt it's usually smaller, and in an alloy it also counts how the atoms share the space.", "Our own script averages the atoms' charges, and gives any maximum of the density on a bond between two like atoms of a non-metal or metalloid to those atoms.", "Electrons between the atoms, as in an electride, count as an atom's unless the density has a maximum there."], "structure": {"cell": {"a": 11.321, "b": 4.749, "c": 9.12, "beta": 109.78}, "sites": [["Sr", "2a", 0, 0, 0], ["Sr", "4i", 0.3624, 0, 0.3112], ["Ag", "4i", 0.1058, 0, 0.4217], ["Ag", "4i", 0.2769, 0, 0.9277], ["Ga", "4i", 0.3411, 0, 0.671]], "relaxed_in": "r²SCAN", "starting_structure": "a calculated one from the Alexandria database"}, "values": {"mean_charges_e": {"Sr": 1.37, "Ag": -0.83, "Ga": -0.39}, "charges_of_unlike_sites_e": {"Ag1": -0.8, "Ag2": -0.87}, "mean_basin_volumes_Å3": {"Sr": 20.5, "Ag": 29.9, "Ga": 24.9}}, "ground_state": {"method": "r²SCAN", "program": "our DFT code", "energy_above_hull_meV_per_atom": 63, "magnetic_order": "none"}, "run_times": {"this_property": ["Our DFT code, r²SCAN single point with Bader charges (9 atoms, 480 k-points): 15 s on 16 vCPUs (AMD EPYC)."]}}